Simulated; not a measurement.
{"formula": "Sr3Zn7Ga4", "space_group": "C2/m", "property": "orbital make-up of the electronic states", "method": {"name": "r²SCAN, with Löwdin's projections of the states", "program": "our DFT code", "known_error": "In our tests on 61 crystals, our DFT code and VASP agreed within 0.05 eV on a centre and 1 point on a share nine times in ten, but another choice of orbitals often changes a share by 10 to 60% of itself, and typically moves a centre by 0.1 eV, or by 0.3 for an early metal's d and 0.7 for a metal's p."}, "notes": ["Our DFT code projects the states on free atoms' orbitals, made orthogonal by Löwdin's method, and our own script averages over energy, so counts and shares are approximate.", "A shell's centre is the mean energy of the middle 80% of its filled states, over all its element's atoms, and its marks are the means around their 10% and 90% points. Its count includes its share of the bonds, so a formally empty shell has one too.", "In our tests against measurement (in arXiv:1505.05245 and arXiv:2007.11150), r²SCAN put the d states of Zn and Cd 1.6 to 3.2 eV too high.", "Energies are from the Fermi level, and states are counted down to −17 eV. A shell may have gaps between its marks, so its centre is a mean and needn't be a level. Weight in a distant band can pull a mark far out, and the centre too.", "Densities of states are of both spins, and are converged to about 5%, except beside narrow peaks and in dips. Those at the Fermi level are averaged over about 0.1 eV, so beside a steep edge they take in its tail.", "The rest of the states lies in shells that aren't named, such as most elements' outer s, or in no orbital, as between the atoms. Most metals' empty p shells aren't projected on, so their neighbours' counts and shares take in part of that weight.", "The empty d shell of Sr is projected on for the shares, and not for the counts.", "The d shell of Sr is wide enough to take in part of the neighbours' states, so its weight at the Fermi level can be too high."], "structure": {"cell": {"a": 16.28, "b": 4.389, "c": 9.842, "beta": 126.91}, "sites": [["Sr", "2a", 0, 0, 0], ["Sr", "4i", 0.3007, 0, 0.3009], ["Zn", "2c", 0, 0, 0.5], ["Zn", "4i", 0.1355, 0, 0.8601], ["Zn", "4i", 0.3368, 0, 0.6906], ["Zn", "4i", 0.4984, 0, 0.296], ["Ga", "4i", 0.1313, 0, 0.4127], ["Ga", "4i", 0.3362, 0, 0.9773]], "relaxed_in": "r²SCAN", "starting_structure": "a calculated one from the Alexandria database"}, "values": {"filled_shells": {"Zn 3d": {"electrons_per_atom": 10.0, "centre_eV": -7.42, "lower_mark_eV": -7.8, "upper_mark_eV": -7.1}, "Ga 4s": {"electrons_per_atom": 1.6, "centre_eV": -6.16, "lower_mark_eV": -8.5, "upper_mark_eV": -2.4}, "Ga 4p": {"electrons_per_atom": 3.3, "centre_eV": -2.22, "lower_mark_eV": -6.0, "upper_mark_eV": -0.4}}, "states_at_the_fermi_level_per_eV_per_atom": 0.33, "mean_states_per_eV_per_atom_in_ranges_from_the_fermi_level": {"−1.5 to 0 eV": 0.44, "−0.3 to 0 eV": 0.39, "0 to 0.3 eV": 0.32, "0 to 1.5 eV": 0.32}, "shares_at_the_fermi_level_percent": {"Ga 4p": 41, "Sr 4d": 31, "Ga 4s": 3, "Zn 3d": 1, "the rest": 23}, "states_at_the_fermi_level_per_eV_per_atom_of_its_element": {"Sr 4d": 0.49, "Zn 3d": 0.009, "Ga 4s": 0.034, "Ga 4p": 0.48}}, "ground_state": {"method": "r²SCAN", "program": "our DFT code", "energy_above_hull_meV_per_atom": 88, "magnetic_order": "none"}, "notes_on_the_results": {"notes": ["Within 1.5 eV of the Fermi level the density of states, per eV and atom and averaged over about 0.1 eV, is highest (0.53) at −0.60 eV. Within 1.5 eV of the Fermi level it is lowest (0.29) at +0.95 eV."]}, "run_times": {"this_property": ["Our DFT code, r²SCAN single point with density of states, 2 runs (14 atoms, 9×9×9 k-mesh, 16×16×16 k-mesh for the density of states): 2.6 to 3.0 min each on 16 vCPUs (AMD EPYC).", "Of these, the runs added for the analysis of the shells (methods run: r²SCAN) used 47 vCPU-minutes.", "Of these, the runs added for the analysis of the Fermi level (methods run: r²SCAN) used 41 vCPU-minutes.", "A calculation may also rest on runs that weren't added for it."]}}